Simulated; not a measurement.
{"formula": "Pd3Ga2", "space_group": "R-3m", "property": "electric field gradients and quadrupole couplings", "method": {"name": "r²SCAN", "program": "our DFT code", "known_error": "In our tests on 74 crystals, 83 quadrupole couplings of various elements lay typically 10% from the measured ones, and within 25% four times in five, though small ones can be far off."}, "notes": ["The gradients are for atoms at rest. Vzz is the tensor's principal value of largest size. A coupling is the size of eQVzz/h, for the isotope's tabulated quadrupole moment Q (Stone, IAEA, INDC(NDS)-0833, 2021). A site's number counts its element's sites in the structure's order."], "caution": "Some of these results are doubtful; see the notes after them.", "structure": {"cell": {"a": 4.218, "c": 14.278}, "sites": [["Pd", "3a", 0, 0, 0], ["Pd", "6c", 0, 0, 0.2166], ["Ga", "6c", 0, 0, 0.4026]], "relaxed_in": "r²SCAN", "starting_structure": "a calculated one from the Alexandria database"}, "values": {"sites": {"Pd1": {"Vzz_1e21_V_per_m2": -4.37, "asymmetry": 0.0, "isotope": "105Pd", "quadrupole_coupling_size_MHz": 69.7, "highest_NQR_line_MHz": 20.9}, "Pd2": {"Vzz_1e21_V_per_m2": -0.83, "asymmetry": 0.01, "isotope": "105Pd", "quadrupole_coupling_size_MHz": 13.2, "highest_NQR_line_MHz": 3.97}, "Ga": {"Vzz_1e21_V_per_m2": 6.3, "asymmetry": 0.0, "Vzz_axis": "along c (along its bonds to Ga and Pd)", "isotope": "69Ga", "quadrupole_coupling_size_MHz": 26.0, "highest_NQR_line_MHz": 13.0}}}, "ground_state": {"method": "r²SCAN", "program": "our DFT code", "energy_above_hull_meV_per_atom": 37, "magnetic_order": "none"}, "notes_on_the_results": {"notes": ["By Löwdin's projections, Ga's p orbital along the axis of Vzz holds 0.65 electrons, and the two across it 0.77 each on average. These counts move charge from anions to cations, so they compare only between sites with like neighbours, and to about 0.03 electron. In our tests an imbalance of under 0.2 electron followed the gradient poorly.", "The gradient at Pd1 and Pd2 is what is left of large parts that cancel. In our repeats of gradients over 0.3 × 10²¹ V/m² that passed our other checks, our DFT code's and VASP's sizes differed by over a quarter at 3 of 36 sites of Pd and 12 of 55 of Pt.", "At Pd1 and Pd2, a coarser mesh of k-points may change the gradient by up to a quarter, or by 0.04 × 10²¹ V/m² where it is small.", "The remaining notes are on the crystal's structure and ground state.", "The crystal's relaxation began in space group C2/m with 5 atoms in the primitive cell, and ended within 0.03 Å of the higher symmetry of space group R-3m."]}, "run_times": {"this_property": ["Our DFT code, r²SCAN single point with electric field gradients, 2 runs (5 atoms): 26 s (2,560 k-points) and 28 s (5,415 k-points) on 16 vCPUs (Intel Xeon).", "Our DFT code, r²SCAN single point (5 atoms, 1,152 k-points): 59 s on 4 vCPUs (Intel Xeon).", "Together these used 18 vCPU-minutes."]}}